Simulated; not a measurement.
{"formula": "LuNiSi3", "space_group": "Cmmm", "property": "sound speeds, the Debye temperature, and rough estimates of the thermal conductivity", "method": {"name": "Christoffel's equation for sound, starting from the crystal as relaxed in revPBE+D3", "program": "dft", "run_in": "revPBE+D3", "by_quantity": ["Debye temperature, longitudinal speed of sound, transverse speed of sound: revPBE+D3, from the elastic constants"], "in_general": "The elastic constants, from strained cells in the ground state's own method, give the speeds and the Debye temperature. Cahill's model gives the conductivity of a glass, and Slack's formula a rough one for the crystal, with no scattering calculated and the anharmonicity guessed from Poisson's ratio. In our test on 51 measured crystals, with r²SCAN's elastic constants, Slack's was typically off by a factor of 2.6, either way. The ground state's own program gives the stresses. Our own scripts fit the elastic constants to them, and apply the published formulas."}, "caution": "Some of these results are doubtful; see the notes after them.", "values": {"longitudinal_sound_speed_of_a_polycrystal_in_km/s": 6.16, "shear_sound_speed_of_a_polycrystal_in_km/s": 3.68, "Debye_mean_of_the_sound_speeds_in_km/s": 4.07, "highest_sound_speed_in_any_direction_in_km/s": 6.94, "lowest_sound_speed_in_any_direction_in_km/s": 3.48, "acoustic_impedance_of_a_polycrystal_in_MRayl": 43.2, "Debye_temperature_from_the_elastic_constants_in_K": 490, "least_lattice_thermal_conductivity_at_300_K_by_Cahill's_model_in_W/(m_K)": 1.06, "lattice_thermal_conductivity_at_300_K_by_Slack's_formula_in_W/(m_K)": null}, "structure": {"cell": {"a": 3.826, "b": 20.669, "c": 3.809}, "sites": [["Lu", "4i", 0, 0.1694, 0], ["Ni", "4j", 0, 0.3881, 0.5], ["Si", "4i", 0, 0.444, 0], ["Si", "4j", 0, 0.0561, 0.5], ["Si", "4j", 0, 0.2817, 0.5]], "relaxed_in": "revPBE+D3", "starting_structure": "a calculated one, made by putting other elements into a structure from the Materials Project or the Crystallography Open Database and relaxing it with the learned potential PET-OMat"}, "notes_on_the_results": {"notes": ["Sound, from the elastic constants by the DFT code's revPBE+D3: in a polycrystal 6.16 km/s lengthwise and 3.68 in shear, from a bulk modulus of 140 GPa, a shear modulus of 95.1 GPa and a density of 7.01 g/cm³. Its acoustic impedance is 43.2 MRayl.", "The three waves' speeds in km/s are 6.14, 3.71 and 3.65 along a; 6.94, 3.71 and 3.48 along b; 5.74, 3.65 and 3.48 along c. Over all directions they range from 3.48 to 6.94.", "Debye temperature: 490 K, from a mean speed of 4.07 km/s, which is over the single crystal's directions and weights the slowest waves most.", "Cahill's model gives 1.06 W/(m K) at 300 K for the conductivity that its lattice would have as a glass, which is roughly the least that it could have.", "In revPBE+D3 it is a metal, whose electrons carry and scatter heat, so Slack's estimate is left out.", "A strain moves atoms by up to 0.07 Å, so a constant may depend on the strain's size."]}, "run_times": {"this_calculation": ["revPBE+D3 relaxation in a fixed cell for the elastic constants, 7 runs (10 atoms, 18×18×18 k-mesh): from 95 s (4 steps) to 17 min (7 steps) on 16 vCPUs, summing to 61 min.", "revPBE+D3 single point for the elastic constants (10 atoms, 18×18×18 k-mesh): 37 s on 16 vCPUs (AMD EPYC).", "Together these used 16 vCPU-hours."]}}